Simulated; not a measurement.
{"material": "amorphous SiO₂/largely crystalline HfO₂ with an oxide layer of 50% Ag and 50% Dy", "family": "dipole layers between amorphous silica and largely crystalline hafnia", "design": {"dopant": "Ag", "codopant": "Dy", "share": 50}, "added_cations_1e14_per_cm2": {"Ag": 3.63, "Dy": 3.63}, "method": "Learned potentials made this structure. NEP89 quenched the two films, and PET-MAD relaxed them, and then, with every mass set to 25 u, melted the middle of the stack at 5000 K, held it at 3200 K for 4.5 ps, cooled it to 1400 K in 9 ps and then to 100 K, and relaxed it. r²SCAN in our DFT code at 500 eV (PAW, Γ point, dipole correction) then relaxed it for up to 12 steps, towards 0.12 eV/Å. Atoms tagged 0 stayed where the potentials put them, and those tagged 2 moved as one body. The undoped stacks' and crystalline oxides' values were calculated beforehand in our DFT code, with the same PAW files. A threshold shift is the vacuum step of a blank, which is the same stack with a layer of HfO₂, less this stack's. The learned potential is poor for open 4f shells, so it melted Y in place of Dy, and only the DFT relaxation tells the two apart. There Dy is trivalent, with its 4f electrons held in the core, so their levels are left out of the gap.", "check_against_measurements": "This method missed its check: for six elements, differences between mean shifts were 0.32 V off, where 0.25 was allowed and predicting no change gives 0.44. That supports a large change's direction, and not its size. The other quantities are unchecked. No measured shift was compared for Ag. Measured with Dy alone, in other stacks: about −0.25 V from a 1 nm cap, of which an unknown share reached the interface (Van Elshocht et al., Journal of Vacuum Science and Technology B 27, 209, 2009).", "limits": "There is no silicon channel, gate metal or fixed charge, and the layer was put at the interface by hand. The potentials have no explicit long-range electrostatics. PET-MAD's energies favour large dipoles more than r²SCAN's do, so it probably exaggerates differences between layers. The slab's free faces can set its gap. The melt's height is fixed by an assumed volume for each oxide, which the added thickness mostly repeats.", "note": "This is one small glass. Its step scatters from glass to glass by 0.6 to 1.2 V, depending on the layer, so only the mean of many is a prediction. A state's shares are as our DFT code divides it among the atoms, and another division would give other shares.", "caution": "Some of these results are doubtful; see the notes after them.", "zero_of_the_shifts": "The blank only adds HfO₂ to HfO₂, which should shift nothing, yet its vacuum step lies 0.26 ± 0.05 V from that of the stack with no layer, for an unknown cause. So the zero of these shifts is unsure by about that much, and those from the blank were mostly more negative than the measured ones.", "threshold_shift_of_all_cells_V": {"mean": -0.834, "standard_error": 0.084, "cells": 120, "mean_from_the_stack_with_no_layer": -0.566}, "r2SCAN": {"vacuum_step_hafnia_less_silica_eV": 0.252, "slab_gap_eV": 1.454, "highest_filled_state_shares": {"Si": 0.0, "O": 0.39, "Hf": 0.03, "Ag": 0.57, "Dy": 0.01}, "lowest_empty_state_shares": {"Si": 0.08, "O": 0.49, "Hf": 0.0, "Ag": 0.42, "Dy": 0.0}, "threshold_shift_V": -2.654, "largest_force_left_eV_per_angstrom": 0.067, "dopants": {"Ag": {"effective_coordination_number": 2.53, "oxygen_bond_angstrom": 2.222, "share_of_its_oxygens_on_Si": 0.78, "share_of_its_oxygens_on_Hf": 0.33}, "Dy": {"effective_coordination_number": 5.68, "oxygen_bond_angstrom": 2.273, "share_of_its_oxygens_on_Si": 0.21, "share_of_its_oxygens_on_Hf": 0.79}}, "Si_O_Si_bridges": 42, "oxygens_on_one_Si": 12, "O_O_bonds": 0}, "structure_from_the_learned_potentials": {"cell_angstrom": [10.5, 10.5, 29.0], "elements": "Si O O O O O Si Si Si O O Si O O O O Si O Si O O Si Si O O O Si O O Si O O Si Si O Si O Si O O Si Si Si O O O O O Si O O O O O O O O O Si O O O Si O Si O Si O O O Si O Hf Hf Hf O O O O O O O O O O O O Hf Hf Hf O O Hf Hf Hf O Hf Hf O Hf Hf O O O O O Hf O O O Hf Hf O Hf O O O Hf O Hf O O O O O O O O Hf O O O O O O Hf Hf Hf O Hf O O O O Ag Dy Ag O Ag Dy O O O O Dy O Ag O Dy O", "tags": "1110001011101001010110000001010001111000110010010101001010110110100101012222112221122111111211222121212111221111211122122111122222122121222111221111111111111111", "positions_angstrom": [[0.587, 5.667, 13.408], [8.99, 5.394, 9.957], [3.872, 1.287, 10.482], [1.648, 9.165, 5.724], [3.771, 7.743, 5.346], [7.476, 1.032, 5.987], [4.226, 3.275, 12.632], [8.667, 5.42, 8.4], [5.743, 7.116, 13.626], [3.967, 1.671, 12.976], [6.086, 5.206, 15.952], [5.131, 8.196, 6.133], [8.289, 3.244, 14.122], [7.151, 5.95, 8.28], [3.136, 3.356, 7.289], [4.459, 6.552, 14.447], [9.757, 3.975, 6.378], [0.88, 4.25, 14.111], [4.71, 3.02, 7.261], [5.398, 3.248, 11.468], [1.885, 4.32, 9.492], [0.182, 9.459, 6.34], [2.316, 7.725, 6.042], [6.136, 0.165, 8.009], [9.752, 8.157, 6.002], [8.655, 4.036, 7.566], [6.038, 0.501, 6.449], [1.7, 0.803, 12.112], [9.465, 2.635, 5.572], [1.547, 4.206, 11.105], [4.958, 1.707, 6.323], [1.26, 6.576, 5.623], [10.224, 6.617, 6.187], [3.266, 0.674, 11.868], [4.639, 3.947, 14.022], [5.259, 2.14, 10.265], [6.714, 5.833, 13.353], [5.891, 5.716, 7.291], [1.317, 1.88, 8.591], [0.708, 3.971, 7.095], [6.668, 10.282, 9.519], [4.572, 5.108, 15.204], [0.189, 0.71, 8.749], [9.818, 6.382, 7.759], [8.08, 9.542, 9.524], [0.458, 9.828, 7.916], [9.933, 0.17, 5.624], [6.571, 1.197, 10.33], [9.016, 1.282, 6.34], [0.503, 2.978, 11.216], [6.062, 6.858, 6.117], [9.737, 1.367, 12.852], [9.345, 1.273, 7.961], [4.539, 5.926, 8.183], [3.631, 7.666, 10.029], [2.402, 7.455, 7.652], [9.46, 6.033, 13.59], [9.585, 5.311, 5.449], [8.984, 1.763, 14.268], [2.935, 3.872, 11.891], [4.741, 8.423, 7.704], [3.646, 9.612, 11.952], [0.286, 1.442, 11.656], [5.104, 2.772, 8.805], [4.515, 8.539, 11.103], [5.697, 9.625, 5.626], [1.774, 3.389, 8.16], [0.953, 5.539, 11.789], [5.662, 4.224, 6.691], [5.251, 7.588, 12.156], [3.788, 7.325, 8.459], [5.598, 9.302, 10.218], [4.41, 4.372, 23.214], [7.91, 9.624, 23.232], [6.159, 1.707, 22.118], [7.91, 0.592, 21.84], [2.664, 7.508, 19.857], [1.32, 9.85, 18.11], [6.161, 8.33, 23.602], [4.411, 3.119, 21.63], [7.913, 8.374, 21.647], [7.954, 7.197, 17.945], [5.812, 0.122, 16.339], [6.157, 5.519, 23.647], [6.156, 0.273, 23.654], [4.096, 10.042, 18.504], [6.15, 2.164, 19.985], [6.234, 6.036, 17.935], [8.061, 5.069, 14.678], [4.564, 8.419, 19.501], [6.214, 7.134, 19.928], [4.41, 0.591, 21.832], [9.532, 5.751, 18.31], [0.754, 8.455, 19.427], [4.409, 9.626, 23.229], [0.909, 0.593, 21.833], [0.909, 4.373, 23.22], [8.061, 3.035, 19.531], [4.412, 8.371, 21.646], [2.659, 0.871, 17.928], [7.908, 4.372, 23.218], [9.695, 4.399, 19.798], [2.659, 0.276, 23.65], [4.467, 2.031, 17.976], [6.231, 9.731, 19.779], [4.596, 7.289, 17.814], [2.661, 6.962, 22.127], [9.656, 3.08, 23.593], [9.694, 1.899, 20.004], [9.616, 9.642, 19.468], [4.266, 3.193, 19.567], [7.387, 9.654, 15.595], [9.662, 8.332, 23.603], [7.908, 8.58, 19.441], [7.826, 1.784, 18.0], [7.809, 0.674, 14.445], [7.91, 5.847, 21.834], [9.659, 1.71, 22.122], [0.651, 7.187, 17.796], [9.661, 6.963, 22.128], [2.661, 5.52, 23.647], [1.274, 6.92, 14.159], [7.65, 9.763, 17.706], [9.647, 7.122, 19.955], [2.565, 4.391, 19.648], [2.661, 3.08, 23.585], [0.905, 3.12, 21.636], [9.661, 0.275, 23.654], [2.66, 1.709, 22.116], [7.909, 3.12, 21.632], [0.875, 2.006, 17.939], [9.659, 5.52, 23.648], [0.911, 5.845, 21.834], [9.175, 5.703, 16.214], [0.91, 8.37, 21.646], [6.08, 0.642, 18.26], [0.91, 9.627, 23.228], [6.16, 6.962, 22.126], [6.158, 3.078, 23.587], [0.86, 3.271, 19.496], [4.911, 4.833, 18.741], [2.613, 1.835, 19.925], [4.411, 5.845, 21.829], [2.66, 8.332, 23.6], [7.524, 5.142, 11.465], [9.707, 0.481, 17.607], [8.634, 7.594, 10.421], [9.965, 1.81, 15.558], [8.029, 8.441, 7.636], [2.742, 5.877, 18.075], [10.39, 0.559, 10.323], [2.529, 1.453, 16.056], [3.332, 4.82, 16.185], [7.688, 4.652, 18.373], [1.233, 3.184, 15.93], [9.398, 9.344, 15.869], [4.441, 1.051, 15.072], [0.75, 4.586, 17.753], [10.409, 7.496, 15.663], [6.59, 8.195, 14.474]]}, "structure_after_r2SCAN": {"cell_angstrom": [10.5, 10.5, 29.0], "elements": "Si O O O O O Si Si Si O O Si O O O O Si O Si O O Si Si O O O Si O O Si O O Si Si O Si O Si O O Si Si Si O O O O O Si O O O O O O O O O Si O O O Si O Si O Si O O O Si O Hf Hf Hf O O O O O O O O O O O O Hf Hf Hf O O Hf Hf Hf O Hf Hf O Hf Hf O O O O O Hf O O O Hf Hf O Hf O O O Hf O Hf O O O O O O O O Hf O O O O O O Hf Hf Hf O Hf O O O O Ag Dy Ag O Ag Dy O O O O Dy O Ag O Dy O", "tags": "1110001011101001010110000001010001111000110010010101001010110110100101012222112221122111111211222121212111221111211122122111122222122121222111221111111111111111", "positions_angstrom": [[0.525, 5.358, 13.443], [9.062, 5.383, 9.93], [3.894, 1.157, 10.411], [1.648, 9.165, 5.724], [3.771, 7.743, 5.346], [7.476, 1.032, 5.987], [4.216, 3.125, 12.588], [8.667, 5.42, 8.4], [5.738, 6.849, 13.585], [3.978, 1.524, 12.918], [6.043, 4.912, 15.896], [5.131, 8.196, 6.133], [8.192, 2.915, 14.108], [7.151, 5.95, 8.28], [3.136, 3.356, 7.289], [4.438, 6.322, 14.4], [9.757, 3.975, 6.378], [0.844, 3.905, 14.048], [4.71, 3.02, 7.261], [5.381, 3.148, 11.437], [1.87, 4.292, 9.5], [0.182, 9.459, 6.34], [2.316, 7.725, 6.042], [6.136, 0.165, 8.009], [9.752, 8.157, 6.002], [8.655, 4.036, 7.566], [6.038, 0.501, 6.449], [1.719, 0.661, 12.025], [9.465, 2.635, 5.572], [1.53, 4.082, 11.104], [4.958, 1.707, 6.323], [1.26, 6.576, 5.623], [10.224, 6.617, 6.187], [3.289, 0.55, 11.807], [4.626, 3.743, 13.985], [5.26, 2.062, 10.234], [6.661, 5.539, 13.281], [5.891, 5.716, 7.291], [1.317, 1.88, 8.591], [0.708, 3.971, 7.095], [6.683, 10.224, 9.502], [4.524, 4.878, 15.168], [0.189, 0.71, 8.749], [9.818, 6.382, 7.759], [8.111, 9.517, 9.424], [0.458, 9.828, 7.916], [9.933, 0.17, 5.624], [6.581, 1.131, 10.312], [9.016, 1.282, 6.34], [0.492, 2.846, 11.174], [6.062, 6.858, 6.117], [9.748, 1.17, 12.818], [9.345, 1.273, 7.961], [4.539, 5.926, 8.183], [3.645, 7.63, 10.027], [2.402, 7.455, 7.652], [9.39, 5.689, 13.588], [9.585, 5.311, 5.449], [8.93, 1.453, 14.228], [2.92, 3.717, 11.856], [4.741, 8.423, 7.704], [3.701, 9.504, 11.94], [0.294, 1.317, 11.638], [5.104, 2.772, 8.805], [4.578, 8.434, 11.109], [5.697, 9.625, 5.626], [1.774, 3.389, 8.16], [0.909, 5.376, 11.821], [5.662, 4.224, 6.691], [5.277, 7.441, 12.144], [3.788, 7.325, 8.459], [5.679, 9.183, 10.219], [4.353, 3.843, 23.138], [7.853, 9.096, 23.156], [6.103, 1.179, 22.041], [7.853, 0.064, 21.763], [2.608, 7.027, 19.79], [1.268, 9.379, 18.075], [6.105, 7.802, 23.525], [4.354, 2.59, 21.553], [7.857, 7.845, 21.57], [7.921, 6.729, 17.885], [5.793, -0.218, 16.244], [6.101, 4.991, 23.57], [6.1, -0.255, 23.577], [4.056, 9.565, 18.391], [6.088, 1.654, 19.9], [6.179, 5.585, 17.944], [7.965, 4.728, 14.674], [4.498, 7.96, 19.428], [6.155, 6.637, 19.857], [4.353, 0.063, 21.756], [9.481, 5.26, 18.266], [0.7, 7.975, 19.381], [4.353, 9.098, 23.152], [0.853, 0.064, 21.756], [0.853, 3.845, 23.143], [8.001, 2.546, 19.456], [4.356, 7.843, 21.569], [2.606, 0.399, 17.81], [7.852, 3.843, 23.141], [9.64, 3.891, 19.735], [2.603, -0.252, 23.574], [4.392, 1.569, 17.888], [6.16, 9.242, 19.731], [4.541, 6.827, 17.765], [2.605, 6.433, 22.05], [9.6, 2.551, 23.516], [9.635, 1.384, 19.901], [9.551, 9.145, 19.413], [4.206, 2.699, 19.498], [7.376, 9.34, 15.539], [9.606, 7.804, 23.526], [7.844, 8.103, 19.381], [7.773, 1.323, 17.919], [7.802, 0.308, 14.307], [7.854, 5.319, 21.758], [9.602, 1.182, 22.045], [0.604, 6.712, 17.764], [9.605, 6.434, 22.051], [2.605, 4.992, 23.571], [1.207, 6.586, 14.226], [7.56, 9.299, 17.661], [9.601, 6.622, 19.895], [2.511, 3.894, 19.601], [2.604, 2.552, 23.508], [0.849, 2.591, 21.559], [9.604, -0.253, 23.577], [2.603, 1.18, 22.039], [7.853, 2.592, 21.556], [0.841, 1.543, 17.857], [9.603, 4.992, 23.571], [0.855, 5.316, 21.757], [9.149, 5.264, 16.169], [0.854, 7.842, 21.569], [6.012, 0.169, 18.204], [0.853, 9.098, 23.152], [6.104, 6.434, 22.049], [6.102, 2.55, 23.51], [0.814, 2.776, 19.432], [4.838, 4.344, 18.666], [2.561, 1.328, 19.842], [4.355, 5.316, 21.752], [2.603, 7.804, 23.523], [7.758, 5.269, 11.512], [9.66, 0.045, 17.634], [8.78, 7.651, 10.416], [9.888, 1.475, 15.525], [7.986, 8.406, 7.578], [2.684, 5.409, 18.056], [10.378, 0.465, 10.295], [2.437, 1.02, 15.95], [3.287, 4.526, 16.114], [7.629, 4.181, 18.325], [1.153, 2.771, 15.877], [9.37, 9.026, 15.871], [4.408, 0.752, 15.005], [0.71, 4.118, 17.705], [10.336, 7.143, 15.714], [6.65, 7.848, 14.45]]}, "notes_on_the_results": {"known_limit": "Where our DFT code holds a lanthanide's 4f shell in the core, it uses pslibrary's PAW files with an added f projector. That projector was set by agreement with VASP, so a repeat in VASP isn't wholly independent. "}, "run_times": ["melt and quench of 2 cells with the learned potential PET-MAD, 64 runs (160 atoms): 2,062 to 4,887 s each on 4 vCPUs (AMD EPYC, Intel Xeon).", "r²SCAN relaxation in our DFT code, 120 runs (160 atoms): 135 to 909 s each on 16 vCPUs (AMD EPYC, Intel Xeon).", "HSE06 single point in our DFT code, 3 runs (160 atoms): 547 to 818 s each on 16 vCPUs (AMD EPYC)."]}